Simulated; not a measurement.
{"formula": "K3Mo(PO4)2", "space_group": "P-3m1", "property": "relaxed structure and formation energy", "method": {"name": "r²SCAN+U (U = 2.7 eV on Mo)", "program": "our DFT code", "known_error": "On oxides and halides with a U in our tests, it missed measured formation enthalpies by 0.03 eV per atom and volumes by 1% on average. Its competing phases and elements may have used any of our builds. Put on one zero, their energies agreed within 0.13 meV per atom in nine of ten, but about one magnetic run in fifty ended in another state."}, "notes": ["The hull is built from a list of measured and predicted phases of these elements, in the same method. Most of those were relaxed by a learned potential and then loosely by DFT, which in a few left the potential's cell as it was.", "The energies of the metals with a U, and of O₂, F₂ and Cl₂, each have a shift that is fitted to measured formation enthalpies.", "A label such as K1 counts that element's sites, in the structure's order.", "The formation energy is relative to bcc K, Mo's fitted energy, black P (measured enthalpies usually start from red P or else from white P, which lies higher) and O₂'s fitted energy.", "Our list of phases has no other structure of this formula, so none was compared.", "In r²SCAN+U, our DFT code puts Mo₂O₃, of which our lists have no measured sample, 0.2 eV per Mo below a mixture of Mo and MoO₂, with the metal at its fitted energy. VASP, whose U acts on other orbitals, puts it 0.1 eV above. So the energy of a reaction in which trivalent Mo changes its valence is unsure by a few tenths of an eV per Mo, which can bear on the energy above the hull. The U also works against Mo–Mo bonds, and removes the pairs of MoO₂'s measured structure.", "Its gap is called direct or indirect in the zone of the magnetic cell, which is twice as large as the crystal's primitive cell and folds its bands.", "The gap in r²SCAN+U may be too narrow, but a U on Mo or W can also open a gap in a crystal that is really a metal.", "r²SCAN+U can choose the wrong magnetic order, or give one to a crystal that really has none."], "caution": "Some of these results are doubtful; see the notes after them.", "structure": {"cell": {"a": 5.499, "c": 7.501}, "sites": [["K", "1a", 0, 0, 0], ["K", "2d", "1/3", "2/3", 0.2779], ["Mo", "1b", 0, 0, 0.5], ["P", "2d", "1/3", "2/3", 0.7372], ["O", "2d", "1/3", "2/3", 0.9374], ["O", "6i", 0.1803, 0.8197, 0.6659]], "relaxed_in": "r²SCAN+U (U = 2.7 eV on Mo)", "before_relaxation": {"source": "a calculated one from the Alexandria database", "space_group": "P-3m1", "cell": {"a": 5.56, "c": 7.769}, "sites": [["K", "1a", 0, 0, 0], ["K", "2d", "1/3", "2/3", 0.2613], ["Mo", "1b", 0, 0, 0.5], ["P", "2d", "1/3", "2/3", 0.7319], ["O", "2d", "1/3", "2/3", 0.9274], ["O", "6i", 0.1804, 0.8196, 0.6644]]}}, "values": {"formation_energy_eV_per_atom": -2.464, "energy_above_hull_meV_per_atom": 0, "band_gap_eV": 3.96, "gap_is_direct": false, "least_direct_gap_eV": 4.07, "density_g_per_cm3": 3.41, "volume_Å3_per_atom": 14.03, "magnetic_order": "antiferromagnetic", "kind_of_order_is_decided_in_this_method": true, "net_moment_μB_per_formula_unit": 0.0, "dimensions_of_bonding": 3, "is_polar": false, "nearest_neighbours_Å": {"P–O": 1.5, "Mo–O": 2.12, "K–O": 2.55}, "neighbours": {"K1": "12 O (6 at 3.04 and 6 at 3.21 Å)", "K2": "7 O (1 at 2.55 and 6 at 2.78 Å) [3 more O at 3.25 Å]", "Mo": "6 O at 2.12 Å [MoO₆ octahedron]", "P": "4 O (1 at 1.50 and 3 at 1.55 Å)", "O1": "1 P at 1.50 Å and 4 K (1 at 2.55 and 3 at 3.21 Å)", "O2": "1 P at 1.55 Å, 1 Mo at 2.12 Å (P–O–Mo 164°) and 3 K (2 at 2.78 and 1 at 3.04 Å)"}, "shortest_distances_of_other_pairs_Å": {"K–Mo": 3.59, "K–K": 3.8}, "lowest_mixture_of_other_formulas": [{"formula": "K4P2O7", "space_group": "C2", "share_of_atoms": 0.619, "formation_energy_eV_per_atom": -2.527, "structure_is_by_analogy": true}, {"formula": "KMoP2O7", "space_group": "P2_1/c", "share_of_atoms": 0.262, "formation_energy_eV_per_atom": -2.481, "structure_is_from": "the Materials Project"}, {"formula": "Mo2O3", "space_group": "R-3c", "share_of_atoms": 0.119, "formation_energy_eV_per_atom": -1.926, "structure_is_by_analogy": true}], "energy_above_that_mixture_meV_per_atom": -21}, "notes_on_the_results": {"notes": ["DFT reaches this structure both by itself and after a learned potential has taken the relaxation's first steps. No distortion of lower symmetry was looked for, except any that an order of spins or orbitals brings, so the crystal may be unstable against one.", "Through its 6 O, Mo shares corners with 6 P. Through its 4 O, P shares corners with 3 Mo. That count leaves out K.", "The relaxed crystal is itself among the listed phases, one from Alexandria.", "A non-collinear magnetic order, of which none was calculated, is likely to be lower.", "Occupations of the d shells' natural orbitals, out of 1 for each spin, with U = 2.7 eV on Mo: Mo, majority 0.99, 0.98 × 2, 0.25 × 2 and minority 0.22 × 2, 0.11 × 3."]}, "run_times": {"relaxation_and_ground_state": ["The learned potential PET-MAD, first guess at the structure, which DFT may not use (14 atoms): 19 s on 4 vCPUs (Intel Xeon).", "Our DFT code, r²SCAN+U single point, 6 runs (spin-polarised): from 13 s (14 atoms, 48 k-points) to 31 s (14 atoms, 240 k-points) on 4 vCPUs (Intel Xeon), summing to 1.8 min.", "Our DFT code, r²SCAN+U single point, 4 runs (spin-polarised): from 5 s (28 atoms, 36 k-points, light settings) to 29 s (28 atoms, 144 k-points) on 16 vCPUs, summing to 50 s.", "Our DFT code, r²SCAN+U relaxation (14 atoms, 75 k-points, spin-polarised, 7 steps): 11 s on 16 vCPUs (AMD EPYC).", "Our DFT code, r²SCAN+U relaxation (14 atoms, 36 k-points, spin-polarised, 7 steps): 29 s on 4 vCPUs (Intel Xeon).", "Our DFT code, r²SCAN+U single point (14 atoms, 75 k-points, light settings): 9 s on 4 vCPUs (Intel Xeon).", "Our DFT code, r²SCAN+U single point with band energies, 3 runs (28 atoms, 144 k-points, spin-polarised): from 17 s (bands at 15 k-points) to 39 s (bands at 75 k-points) on 16 vCPUs (AMD EPYC), summing to 78 s.", "Together these used 48 vCPU-minutes."]}}